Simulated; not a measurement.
{"series": "dissociative adsorption, as the cover of the other sites changes (reaction: GeH₄(g) → GeH₃* + H*; crystal: Si; face: (001)-2×1; at the two atoms of one dimer (bare Si and bare Ge))", "what_changes": "the cover of the other sites", "about": "These values are gathered from the members' own records, and the series may have further members that aren't given here. A pair of members is compared in the methods that have both. The methods disagree on it if two put it in opposite orders, each by more than any stated margin, and it's otherwise too close to tell if one is within that margin. Signs are counted likewise. A percentage is null where the mean size is within the margin. Agreement between methods doesn't show that they're right.", "quantities": [{"quantity": "the barrier from the lowest earlier minimum on the surface to the saddle, in eV", "methods_and_checks": [{"for": ["H"], "about": "Plane-wave PAW DFT on slabs in the DFT code, with no zero-point terms. A learned potential proposed the structures, r²SCAN+rVV10 converged them, and any other method is a single point on those. This sort of step missed our check against measurements. Against 3 measured activation energies of hydrides' and HCl's sticking on Si(001) and Ge(001), with zero-point terms added and the lowest of our mechanisms for each, r²SCAN+rVV10 was off by 0.33 eV on average (98% of their mean size), and too low in each. On the same structures the error was 0.26 eV (77%) in HSE06-D3(BJ), 0.21 eV (62%) in rev-vdW-DF2, 0.19 eV (57%) in RPBE. An apparent activation energy of sticking is only a rough measure of the saddle's energy from the gas. RPBE has no dispersion term, so can put a state that dispersion binds, as it does a large adsorbed molecule, far too high. The methods' agreement is therefore also counted without it. A value “on a cluster” is a hybrid's on the slab, corrected to the named method on a cluster that is cut from it, and so isn't independent of that hybrid's."}, {"for": ["none"], "about": "Plane-wave PAW DFT on slabs in the DFT code, with no zero-point terms. A learned potential proposed the structures, r²SCAN+rVV10 converged them, and any other method is a single point on those. This sort of step missed our check against measurements. Against 3 measured activation energies of hydrides' and HCl's sticking on Si(001) and Ge(001), with zero-point terms added and the lowest of our mechanisms for each, r²SCAN+rVV10 was off by 0.33 eV on average (98% of their mean size), and too low in each. On the same structures the error was 0.26 eV (77%) in HSE06-D3(BJ), 0.21 eV (62%) in rev-vdW-DF2, 0.19 eV (57%) in RPBE. An apparent activation energy of sticking is only a rough measure of the saddle's energy from the gas. RPBE has no dispersion term, so can put a state that dispersion binds, as it does a large adsorbed molecule, far too high. The methods' agreement is therefore also counted without it."}], "members": [{"member": "H", "r²SCAN+rVV10": 0.37, "CCSD(T) on a cluster": 0.49, "HSE06-D3(BJ)": 0.38, "rev-vdW-DF2": 0.42, "RPBE": 0.43, "ωB97M-V": 0.51}, {"member": "none", "r²SCAN+rVV10": 0.45, "HSE06-D3(BJ)": 0.53, "rev-vdW-DF2": 0.49, "RPBE": 0.33}], "agreement": {"margin": 0.03, "all methods but CCSD(T) on a cluster and RPBE": {"on_each_member's_sign": {"agree": 2, "disagree": 0}, "on_each_pair's_order": {"agree": 1, "disagree": 0}}, "all methods": {"on_each_member's_sign": {"agree": 2, "disagree": 0}, "on_each_pair's_order": {"agree": 0, "disagree": 1}}, "HSE06-D3(BJ) against r²SCAN+rVV10": {"on_each_member's_sign": {"agree": 2, "disagree": 0}, "on_each_pair's_order": {"agree": 1, "disagree": 0}, "mean_difference": 0.045, "mean_absolute_difference_as_percent_of_the_mean_size": 11.0, "mean_absolute_difference_in_changes_between_members_as_percent_of_their_mean_size": 87.5}, "rev-vdW-DF2 against r²SCAN+rVV10": {"on_each_member's_sign": {"agree": 2, "disagree": 0}, "on_each_pair's_order": {"agree": 1, "disagree": 0}, "mean_difference": 0.045, "mean_absolute_difference_as_percent_of_the_mean_size": 11.0, "mean_absolute_difference_in_changes_between_members_as_percent_of_their_mean_size": 12.5}, "RPBE against r²SCAN+rVV10": {"on_each_member's_sign": {"agree": 2, "disagree": 0}, "on_each_pair's_order": {"agree": 0, "disagree": 1}, "mean_difference": -0.03, "mean_absolute_difference_as_percent_of_the_mean_size": 22.0, "mean_absolute_difference_in_changes_between_members_as_percent_of_their_mean_size": 225.0}}}, {"quantity": "the largest rise on the whole way from the reactants to the products, any desorption included, in eV", "methods_and_checks": [{"for": ["H"], "about": "Plane-wave PAW DFT on slabs in the DFT code, with no zero-point terms. A learned potential proposed the structures, r²SCAN+rVV10 converged them, and any other method is a single point on those. This sort of step missed our check against measurements. Against 3 measured activation energies of hydrides' and HCl's sticking on Si(001) and Ge(001), with zero-point terms added and the lowest of our mechanisms for each, r²SCAN+rVV10 was off by 0.33 eV on average (98% of their mean size), and too low in each. On the same structures the error was 0.26 eV (77%) in HSE06-D3(BJ), 0.21 eV (62%) in rev-vdW-DF2, 0.19 eV (57%) in RPBE. An apparent activation energy of sticking is only a rough measure of the saddle's energy from the gas. RPBE has no dispersion term, so can put a state that dispersion binds, as it does a large adsorbed molecule, far too high. The methods' agreement is therefore also counted without it. A value “on a cluster” is a hybrid's on the slab, corrected to the named method on a cluster that is cut from it, and so isn't independent of that hybrid's."}, {"for": ["none"], "about": "Plane-wave PAW DFT on slabs in the DFT code, with no zero-point terms. A learned potential proposed the structures, r²SCAN+rVV10 converged them, and any other method is a single point on those. This sort of step missed our check against measurements. Against 3 measured activation energies of hydrides' and HCl's sticking on Si(001) and Ge(001), with zero-point terms added and the lowest of our mechanisms for each, r²SCAN+rVV10 was off by 0.33 eV on average (98% of their mean size), and too low in each. On the same structures the error was 0.26 eV (77%) in HSE06-D3(BJ), 0.21 eV (62%) in rev-vdW-DF2, 0.19 eV (57%) in RPBE. An apparent activation energy of sticking is only a rough measure of the saddle's energy from the gas. RPBE has no dispersion term, so can put a state that dispersion binds, as it does a large adsorbed molecule, far too high. The methods' agreement is therefore also counted without it."}], "members": [{"member": "H", "r²SCAN+rVV10": 0.37, "CCSD(T) on a cluster": 0.49, "HSE06-D3(BJ)": 0.38, "rev-vdW-DF2": 0.42, "RPBE": 0.43, "ωB97M-V": 0.51}, {"member": "none", "r²SCAN+rVV10": 0.45, "HSE06-D3(BJ)": 0.53, "rev-vdW-DF2": 0.49, "RPBE": 0.39}], "agreement": {"margin": 0.03, "all methods but CCSD(T) on a cluster and RPBE": {"on_each_member's_sign": {"agree": 2, "disagree": 0}, "on_each_pair's_order": {"agree": 1, "disagree": 0}}, "all methods": {"on_each_member's_sign": {"agree": 2, "disagree": 0}, "on_each_pair's_order": {"agree": 0, "disagree": 1}}, "HSE06-D3(BJ) against r²SCAN+rVV10": {"on_each_member's_sign": {"agree": 2, "disagree": 0}, "on_each_pair's_order": {"agree": 1, "disagree": 0}, "mean_difference": 0.045, "mean_absolute_difference_as_percent_of_the_mean_size": 11.0, "mean_absolute_difference_in_changes_between_members_as_percent_of_their_mean_size": 87.5}, "rev-vdW-DF2 against r²SCAN+rVV10": {"on_each_member's_sign": {"agree": 2, "disagree": 0}, "on_each_pair's_order": {"agree": 1, "disagree": 0}, "mean_difference": 0.045, "mean_absolute_difference_as_percent_of_the_mean_size": 11.0, "mean_absolute_difference_in_changes_between_members_as_percent_of_their_mean_size": 12.5}, "RPBE against r²SCAN+rVV10": {"on_each_member's_sign": {"agree": 2, "disagree": 0}, "on_each_pair's_order": {"agree": 0, "disagree": 1}, "mean_difference": 0.0, "mean_absolute_difference_as_percent_of_the_mean_size": 14.6, "mean_absolute_difference_in_changes_between_members_as_percent_of_their_mean_size": 150.0}}}, {"quantity": "the saddle's energy from the gas, in eV", "methods_and_checks": [{"for": ["H"], "about": "Plane-wave PAW DFT on slabs in the DFT code, with no zero-point terms. A learned potential proposed the structures, r²SCAN+rVV10 converged them, and any other method is a single point on those. This sort of step missed our check against measurements. Against 3 measured activation energies of hydrides' and HCl's sticking on Si(001) and Ge(001), with zero-point terms added and the lowest of our mechanisms for each, r²SCAN+rVV10 was off by 0.33 eV on average (98% of their mean size), and too low in each. On the same structures the error was 0.26 eV (77%) in HSE06-D3(BJ), 0.21 eV (62%) in rev-vdW-DF2, 0.19 eV (57%) in RPBE. An apparent activation energy of sticking is only a rough measure of the saddle's energy from the gas. RPBE has no dispersion term, so can put a state that dispersion binds, as it does a large adsorbed molecule, far too high. The methods' agreement is therefore also counted without it. A value “on a cluster” is a hybrid's on the slab, corrected to the named method on a cluster that is cut from it, and so isn't independent of that hybrid's."}, {"for": ["none"], "about": "Plane-wave PAW DFT on slabs in the DFT code, with no zero-point terms. A learned potential proposed the structures, r²SCAN+rVV10 converged them, and any other method is a single point on those. This sort of step missed our check against measurements. Against 3 measured activation energies of hydrides' and HCl's sticking on Si(001) and Ge(001), with zero-point terms added and the lowest of our mechanisms for each, r²SCAN+rVV10 was off by 0.33 eV on average (98% of their mean size), and too low in each. On the same structures the error was 0.26 eV (77%) in HSE06-D3(BJ), 0.21 eV (62%) in rev-vdW-DF2, 0.19 eV (57%) in RPBE. An apparent activation energy of sticking is only a rough measure of the saddle's energy from the gas. RPBE has no dispersion term, so can put a state that dispersion binds, as it does a large adsorbed molecule, far too high. The methods' agreement is therefore also counted without it."}], "members": [{"member": "H", "r²SCAN+rVV10": -0.02, "CCSD(T) on a cluster": 0.14, "HSE06-D3(BJ)": -0.09, "rev-vdW-DF2": 0.06, "RPBE": 0.43, "ωB97M-V": 0.07}, {"member": "none", "r²SCAN+rVV10": -0.09, "HSE06-D3(BJ)": -0.12, "rev-vdW-DF2": 0.02, "RPBE": 0.39}], "agreement": {"margin": 0.03, "all methods but CCSD(T) on a cluster and RPBE": {"on_each_member's_sign": {"agree": 0, "disagree": 1, "too_close_to_tell": 1}, "on_each_pair's_order": {"agree": 0, "disagree": 0, "too_close_to_tell": 1}}, "all methods": {"on_each_member's_sign": {"agree": 0, "disagree": 2}, "on_each_pair's_order": {"agree": 0, "disagree": 0, "too_close_to_tell": 1}}, "HSE06-D3(BJ) against r²SCAN+rVV10": {"on_each_member's_sign": {"agree": 1, "disagree": 0, "too_close_to_tell": 1}, "on_each_pair's_order": {"agree": 0, "disagree": 0, "too_close_to_tell": 1}, "mean_difference": -0.05, "mean_absolute_difference_as_percent_of_the_mean_size": 90.9, "mean_absolute_difference_in_changes_between_members_as_percent_of_their_mean_size": 57.1}, "rev-vdW-DF2 against r²SCAN+rVV10": {"on_each_member's_sign": {"agree": 0, "disagree": 0, "too_close_to_tell": 2}, "on_each_pair's_order": {"agree": 1, "disagree": 0}, "mean_difference": 0.095, "mean_absolute_difference_as_percent_of_the_mean_size": 172.7, "mean_absolute_difference_in_changes_between_members_as_percent_of_their_mean_size": 42.9}, "RPBE against r²SCAN+rVV10": {"on_each_member's_sign": {"agree": 0, "disagree": 1, "too_close_to_tell": 1}, "on_each_pair's_order": {"agree": 1, "disagree": 0}, "mean_difference": 0.465, "mean_absolute_difference_as_percent_of_the_mean_size": 845.5, "mean_absolute_difference_in_changes_between_members_as_percent_of_their_mean_size": 42.9}}}, {"quantity": "the adsorption energy, in eV", "methods_and_checks": [{"for": ["H"], "about": "Plane-wave PAW DFT on slabs in the DFT code, with no zero-point terms. A learned potential proposed the structures, r²SCAN+rVV10 converged them, and any other method is a single point on those. This sort of step missed our check against measurements. Against 3 measured activation energies of hydrides' and HCl's sticking on Si(001) and Ge(001), with zero-point terms added and the lowest of our mechanisms for each, r²SCAN+rVV10 was off by 0.33 eV on average (98% of their mean size), and too low in each. On the same structures the error was 0.26 eV (77%) in HSE06-D3(BJ), 0.21 eV (62%) in rev-vdW-DF2, 0.19 eV (57%) in RPBE. An apparent activation energy of sticking is only a rough measure of the saddle's energy from the gas. RPBE has no dispersion term, so can put a state that dispersion binds, as it does a large adsorbed molecule, far too high. The methods' agreement is therefore also counted without it. A value “on a cluster” is a hybrid's on the slab, corrected to the named method on a cluster that is cut from it, and so isn't independent of that hybrid's."}, {"for": ["none"], "about": "Plane-wave PAW DFT on slabs in the DFT code, with no zero-point terms. A learned potential proposed the structures, r²SCAN+rVV10 converged them, and any other method is a single point on those. This sort of step missed our check against measurements. Against 3 measured activation energies of hydrides' and HCl's sticking on Si(001) and Ge(001), with zero-point terms added and the lowest of our mechanisms for each, r²SCAN+rVV10 was off by 0.33 eV on average (98% of their mean size), and too low in each. On the same structures the error was 0.26 eV (77%) in HSE06-D3(BJ), 0.21 eV (62%) in rev-vdW-DF2, 0.19 eV (57%) in RPBE. An apparent activation energy of sticking is only a rough measure of the saddle's energy from the gas. RPBE has no dispersion term, so can put a state that dispersion binds, as it does a large adsorbed molecule, far too high. The methods' agreement is therefore also counted without it."}], "members": [{"member": "H", "r²SCAN+rVV10": -0.39, "CCSD(T) on a cluster": -0.35, "HSE06-D3(BJ)": -0.47, "rev-vdW-DF2": -0.36, "RPBE": 0.0, "ωB97M-V": -0.44}, {"member": "none", "r²SCAN+rVV10": -0.53, "HSE06-D3(BJ)": -0.65, "rev-vdW-DF2": -0.47, "RPBE": 0.06}], "agreement": {"margin": 0.03, "all methods but CCSD(T) on a cluster and RPBE": {"on_each_member's_sign": {"agree": 2, "disagree": 0}, "on_each_pair's_order": {"agree": 1, "disagree": 0}}, "all methods": {"on_each_member's_sign": {"agree": 0, "disagree": 1, "too_close_to_tell": 1}, "on_each_pair's_order": {"agree": 0, "disagree": 1}}, "HSE06-D3(BJ) against r²SCAN+rVV10": {"on_each_member's_sign": {"agree": 2, "disagree": 0}, "on_each_pair's_order": {"agree": 1, "disagree": 0}, "mean_difference": -0.1, "mean_absolute_difference_as_percent_of_the_mean_size": 21.7, "mean_absolute_difference_in_changes_between_members_as_percent_of_their_mean_size": 28.6}, "rev-vdW-DF2 against r²SCAN+rVV10": {"on_each_member's_sign": {"agree": 2, "disagree": 0}, "on_each_pair's_order": {"agree": 1, "disagree": 0}, "mean_difference": 0.045, "mean_absolute_difference_as_percent_of_the_mean_size": 9.8, "mean_absolute_difference_in_changes_between_members_as_percent_of_their_mean_size": 21.4}, "RPBE against r²SCAN+rVV10": {"on_each_member's_sign": {"agree": 0, "disagree": 1, "too_close_to_tell": 1}, "on_each_pair's_order": {"agree": 0, "disagree": 1}, "mean_difference": 0.49, "mean_absolute_difference_as_percent_of_the_mean_size": 106.5, "mean_absolute_difference_in_changes_between_members_as_percent_of_their_mean_size": 142.9}}}, {"quantity": "the reaction energy, in eV", "methods_and_checks": [{"for": ["H"], "about": "Plane-wave PAW DFT on slabs in the DFT code, with no zero-point terms. A learned potential proposed the structures, r²SCAN+rVV10 converged them, and any other method is a single point on those. This sort of step missed our check against measurements. Against 3 measured activation energies of hydrides' and HCl's sticking on Si(001) and Ge(001), with zero-point terms added and the lowest of our mechanisms for each, r²SCAN+rVV10 was off by 0.33 eV on average (98% of their mean size), and too low in each. On the same structures the error was 0.26 eV (77%) in HSE06-D3(BJ), 0.21 eV (62%) in rev-vdW-DF2, 0.19 eV (57%) in RPBE. An apparent activation energy of sticking is only a rough measure of the saddle's energy from the gas. RPBE has no dispersion term, so can put a state that dispersion binds, as it does a large adsorbed molecule, far too high. The methods' agreement is therefore also counted without it. A value “on a cluster” is a hybrid's on the slab, corrected to the named method on a cluster that is cut from it, and so isn't independent of that hybrid's."}, {"for": ["none"], "about": "Plane-wave PAW DFT on slabs in the DFT code, with no zero-point terms. A learned potential proposed the structures, r²SCAN+rVV10 converged them, and any other method is a single point on those. This sort of step missed our check against measurements. Against 3 measured activation energies of hydrides' and HCl's sticking on Si(001) and Ge(001), with zero-point terms added and the lowest of our mechanisms for each, r²SCAN+rVV10 was off by 0.33 eV on average (98% of their mean size), and too low in each. On the same structures the error was 0.26 eV (77%) in HSE06-D3(BJ), 0.21 eV (62%) in rev-vdW-DF2, 0.19 eV (57%) in RPBE. An apparent activation energy of sticking is only a rough measure of the saddle's energy from the gas. RPBE has no dispersion term, so can put a state that dispersion binds, as it does a large adsorbed molecule, far too high. The methods' agreement is therefore also counted without it."}], "members": [{"member": "H", "r²SCAN+rVV10": -2.26, "CCSD(T) on a cluster": -2.35, "HSE06-D3(BJ)": -2.35, "rev-vdW-DF2": -1.99, "RPBE": -1.6, "ωB97M-V": -2.38}, {"member": "none", "r²SCAN+rVV10": -2.1, "HSE06-D3(BJ)": -2.15, "rev-vdW-DF2": -1.81, "RPBE": -1.43}], "agreement": {"margin": 0.03, "all methods but CCSD(T) on a cluster and RPBE": {"on_each_member's_sign": {"agree": 2, "disagree": 0}, "on_each_pair's_order": {"agree": 1, "disagree": 0}}, "all methods": {"on_each_member's_sign": {"agree": 2, "disagree": 0}, "on_each_pair's_order": {"agree": 1, "disagree": 0}}, "HSE06-D3(BJ) against r²SCAN+rVV10": {"on_each_member's_sign": {"agree": 2, "disagree": 0}, "on_each_pair's_order": {"agree": 1, "disagree": 0}, "mean_difference": -0.07, "mean_absolute_difference_as_percent_of_the_mean_size": 3.2, "mean_absolute_difference_in_changes_between_members_as_percent_of_their_mean_size": 25.0}, "rev-vdW-DF2 against r²SCAN+rVV10": {"on_each_member's_sign": {"agree": 2, "disagree": 0}, "on_each_pair's_order": {"agree": 1, "disagree": 0}, "mean_difference": 0.28, "mean_absolute_difference_as_percent_of_the_mean_size": 12.8, "mean_absolute_difference_in_changes_between_members_as_percent_of_their_mean_size": 12.5}, "RPBE against r²SCAN+rVV10": {"on_each_member's_sign": {"agree": 2, "disagree": 0}, "on_each_pair's_order": {"agree": 1, "disagree": 0}, "mean_difference": 0.665, "mean_absolute_difference_as_percent_of_the_mean_size": 30.5, "mean_absolute_difference_in_changes_between_members_as_percent_of_their_mean_size": 6.3}}}]}